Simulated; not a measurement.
{"material": "Hf0.5Zr0.5O2 with Y on 6.25% of the cation sites and W on 3.12% of the cation sites, stress-free", "wanted": "its permittivity, stiffness and piezoelectric constants", "series": ["Hf0.5Zr0.5O2 with 2 X on cation sites and 1 W on cation sites, in a cell of 32 formula units, stress-free: the element X changes", "Fluorite oxides with 2 Y on cation sites and 1 W on cation sites, in a cell of 32 formula units, stress-free: the host changes", "Hf0.5Zr0.5O2 with 2n Y on cation sites and n W on cation sites, in a cell of 32 formula units, stress-free: the number n changes"], "method": "Plane-wave PAW DFT in our DFT code, at 0 K, in a neutral periodic cell of 32 formula units, Zr15Hf14Y2WO64, with a smooth cutoff centred at 570 eV (510 in HSE06). Structures were searched with the learned potential PET-MAD, and relaxed on the forces of r²SCAN+rVV10. The cations are in one fixed quasi-random arrangement. The search for the tetragonal phase leans against forms in which Hf and Zr lose their eighth bond, so such a form can lie lower. The cell's edges are relaxed and its angles held, but for the monoclinic one. Values in r²SCAN, PBEsol, LDA and HSE06 are each relaxed again in that functional, on its own lattice. Gaps are between the last filled and the first empty level on four k-points that include Γ, after a search for lower electronic states. Optical permittivities and Born charges are by perturbation theory, on k-points that our DFT code refines. The ions' harmonic response, the stiffness and the Berry phases are by finite differences on the k-point (¼, ¼, ¼), and in HSE06 on those four points.", "definitions": "Permittivities are relative and at fixed strain, stiffnesses are at fixed field, and piezoelectric constants are the proper ones. All are those of one domain, with no part from moving walls, hopping defects or a change of phase. Axes 1, 2 and 3 are x, y and z, which lie along or near each cell's a, b and c. In the polar phase a is the long axis, and c points along the polarisation as counted from the fluorite structure. The tetragonal phase has a cell like the fluorite's, and its fourfold axis is that of its largest shift, which is usually a. d33f is along c, with the plane across it clamped. A mean is a third of the trace. The effective polar frequency is that at which one vibration with all the Born charges' strength would give the ions' part of the permittivity. The shifts are means along axis 3, for a field or a strain along it, and linearity is tested only there. Coordinations are Hoppe's effective ones.", "known_errors": ["Mean errors of r²SCAN+rVV10 against measurements at room temperature, with marks that were set beforehand: monoclinic and polar fluorites' static permittivity, 17% on 4 values (mark 25%); bulk yttria-stabilised zirconia's static permittivity, 21% on 4 values (mark 20%) and 44% on 1 change with doping, which misses; doped tetragonal and cubic films' static permittivity, 41% on 6 values (mark 25%), which misses; yttria-stabilised zirconia's optical permittivity, 9% on 1 value (mark 10%).", "For HfO2 and its alloys alone, the sizes were off by these amounts: static permittivity −31 to +145% (8 values).", "For ZrO2 and its alloys alone, the sizes were off by these amounts: static permittivity −11 to +27% (6 values); optical permittivity +9% (1 value).", "Laboratories differ by up to about half on these permittivities. Stiffnesses, piezoelectric constants, strained films and uncompensated vacancies weren't checked against measurements.", "Against denser k-meshes, in one or two doped cells, the semilocal permittivities, stiffnesses and e33 moved by 0.2% at most, and the shears' e by under 2%, but the one k-point splits tetragonal HfO2's two equal principal values by up to 6%.", "In 16 polar cells VASP, along our DFT code's patterns of shifts, differed on average by 2.9% in the ions' part of ε33, 3.7% in e33 and 0.6% in C33.", "In 3 doped hafnias, the standard deviation between two or three quasi-random arrangements was 0 to 2% in the monoclinic phase's mean static permittivity, 1 to 5% in the polar one's, 18 to 39% in the tetragonal one's and 7 to 43% in e33.", "In 5 doped zirconias, the standard deviation between two or three quasi-random arrangements was 0 to 1% in the monoclinic phase's mean static permittivity, 1 to 10% in the polar one's, 2 to 7% in the tetragonal one's and 3 to 32% in e33."], "phases": {"polar orthorhombic (Pca2₁)": {"mean_static_permittivity": {"r²SCAN+rVV10": 23.7, "r²SCAN": 24.7, "PBEsol": 25.1, "LDA": 23.5, "HSE06": 23.7}, "static_permittivity_11_22_33": {"r²SCAN+rVV10": [20.6, 25.9, 24.6], "r²SCAN": [21.2, 27.2, 25.7], "PBEsol": [21.9, 27.9, 25.5], "LDA": [20.7, 26.0, 23.7], "HSE06": [20.3, 26.0, 24.9]}, "mean_optical_permittivity": {"r²SCAN+rVV10": 4.92, "r²SCAN": 4.89, "PBEsol": 5.36, "LDA": 5.37, "HSE06": 4.56}, "e33_C_per_m2": {"r²SCAN+rVV10": -1.58, "r²SCAN": -1.47, "PBEsol": -1.48, "LDA": -1.64, "HSE06": -1.43}, "e31_C_per_m2": {"r²SCAN+rVV10": -1.81, "r²SCAN": -2.19, "PBEsol": -1.72, "LDA": -1.34, "HSE06": -2.27}, "e32_C_per_m2": {"r²SCAN+rVV10": -1.7, "r²SCAN": -1.75, "PBEsol": -1.61, "LDA": -1.52, "HSE06": -1.69}, "e15_C_per_m2": {"r²SCAN+rVV10": -0.25, "r²SCAN": -0.33, "PBEsol": -0.25, "LDA": -0.16, "HSE06": -0.35}, "e24_C_per_m2": {"r²SCAN+rVV10": 0.68, "r²SCAN": 0.66, "PBEsol": 0.72, "LDA": 0.75, "HSE06": 0.56}, "d33_pm_per_V": {"r²SCAN+rVV10": -2.5, "r²SCAN": -1.8, "PBEsol": -2.3, "LDA": -3.1, "HSE06": -1.7}, "d31_pm_per_V": {"r²SCAN+rVV10": -3.3, "r²SCAN": -5.2, "PBEsol": -3.2, "LDA": -1.4, "HSE06": -5.7}, "d32_pm_per_V": {"r²SCAN+rVV10": -2.4, "r²SCAN": -2.3, "PBEsol": -2.4, "LDA": -2.3, "HSE06": -2.0}, "d15_pm_per_V": {"r²SCAN+rVV10": -2.8, "r²SCAN": -4.1, "PBEsol": -3.0, "LDA": -1.8, "HSE06": -4.4}, "d24_pm_per_V": {"r²SCAN+rVV10": 7.7, "r²SCAN": 7.6, "PBEsol": 8.7, "LDA": 8.5, "HSE06": 6.2}, "d33f_pm_per_V": {"r²SCAN+rVV10": -4.23, "r²SCAN": -3.92, "PBEsol": -4.1, "LDA": -4.41, "HSE06": -3.69}, "C11_C22_C33_GPa": {"r²SCAN+rVV10": [367, 387, 377], "r²SCAN": [336, 384, 380], "PBEsol": [355, 373, 364], "LDA": [397, 393, 375], "HSE06": [329, 393, 390]}, "C23_C13_C12_GPa": {"r²SCAN+rVV10": [126, 110, 142], "r²SCAN": [124, 99, 127], "PBEsol": [125, 110, 140], "LDA": [134, 128, 162], "HSE06": [126, 95, 124]}, "C44_C55_C66_GPa": {"r²SCAN+rVV10": [90, 89, 127], "r²SCAN": [88, 81, 120], "PBEsol": [83, 83, 120], "LDA": [88, 93, 131], "HSE06": [90, 80, 120]}, "Hill_bulk_and_shear_moduli_GPa": {"r²SCAN+rVV10": [209, 109], "r²SCAN": [199, 106], "PBEsol": [204, 103], "LDA": [223, 110], "HSE06": [199, 107]}, "gap_eV": {"r²SCAN+rVV10": 2.93, "r²SCAN": 2.96, "PBEsol": 2.56, "LDA": 2.53, "HSE06": 4.14}, "lattice_constants_A": {"r²SCAN+rVV10": [5.262, 5.054, 5.078], "r²SCAN": [5.279, 5.067, 5.093], "PBEsol": [5.253, 5.049, 5.071], "LDA": [5.207, 5.011, 5.029], "HSE06": [5.27, 5.06, 5.087]}, "what_explains_them_in_r²SCAN+rVV10": {"volume_per_cation_site_A3": 33.76, "density_g_per_cm3": 8.073, "by_element": {"Y": {"coordination": 6.7, "bond_A": 2.26, "bader_charge_e": 2.25, "mean_born_charge_e": 4.02, "shift_against_O_pm_per_MV_per_cm": 0.9, "shift_against_O_pm_per_percent_of_strain": -1.68}, "Hf": {"coordination": 6.7, "bond_A": 2.132, "bader_charge_e": 2.73, "mean_born_charge_e": 5.26, "shift_against_O_pm_per_MV_per_cm": 0.79, "shift_against_O_pm_per_percent_of_strain": -1.1}, "Zr": {"coordination": 6.7, "bond_A": 2.145, "bader_charge_e": 2.69, "mean_born_charge_e": 5.34, "shift_against_O_pm_per_MV_per_cm": 0.82, "shift_against_O_pm_per_percent_of_strain": -1.12}, "W": {"coordination": 6.2, "bond_A": 1.967, "bader_charge_e": 3.14, "mean_born_charge_e": 6.66, "shift_against_O_pm_per_MV_per_cm": 0.75, "shift_against_O_pm_per_percent_of_strain": -1.23}, "O": {"coordination": 3.3, "bond_A": 2.132, "bader_charge_e": -1.35, "mean_born_charge_e": -2.63}}, "largest_shear_stress_that_the_held_shape_leaves_GPa": 0.6, "anions'_mean_polar_shift_A": 0.284, "effective_polar_frequency_per_cm": 302, "ions'_part_of_the_permittivity_33": {"linear": 19.8, "between fields of ±1 MV/cm": 19.8}, "with_the_ions_clamped": {"e33_C_per_m2": 0.63, "C33_GPa": 434}, "ions'_part_of_e33_C_per_m2": {"linear": -2.21, "between strains of ±0.5%": -2.22}}}, "tetragonal (P4₂/nmc)": {"mean_static_permittivity": {"r²SCAN+rVV10": 44.8, "r²SCAN": 52.1, "PBEsol": 45.6, "LDA": 38.1, "HSE06": 46.6}, "static_permittivity's_principal_values": {"r²SCAN+rVV10": [21.2, 47.4, 65.7], "r²SCAN": [20.7, 56.9, 78.6], "PBEsol": [23.2, 47.7, 65.9], "LDA": [25.0, 36.7, 52.5], "HSE06": [21.4, 50.7, 67.7]}, "mean_optical_permittivity": {"r²SCAN+rVV10": 4.93, "r²SCAN": 4.89, "PBEsol": 5.38, "LDA": 5.41, "HSE06": 4.57}, "Hill_bulk_and_shear_moduli_GPa": {"r²SCAN+rVV10": [186, 63]}, "gap_eV": {"r²SCAN+rVV10": 3.26, "r²SCAN": 3.29, "PBEsol": 2.87, "LDA": 2.85, "HSE06": 4.49}, "lattice_constants_A": {"r²SCAN+rVV10": [5.185, 5.098, 5.08], "r²SCAN": [5.217, 5.108, 5.092], "PBEsol": [5.165, 5.093, 5.072], "LDA": [5.094, 5.06, 5.031], "HSE06": [5.196, 5.102, 5.084]}, "share_of_Hf_and_Zr_with_eight_bonds_of_those_that_vacancies_allow": {"r²SCAN+rVV10": 0.9, "r²SCAN": 0.9, "PBEsol": 0.9, "LDA": 0.97, "HSE06": 0.9}, "what_explains_them_in_r²SCAN+rVV10": {"volume_per_cation_site_A3": 33.57, "density_g_per_cm3": 8.121, "by_element": {"Y": {"coordination": 7.7, "bond_A": 2.31, "bader_charge_e": 2.26, "mean_born_charge_e": 4.01, "shift_against_O_pm_per_MV_per_cm": 2.16}, "Hf": {"coordination": 6.6, "bond_A": 2.138, "bader_charge_e": 2.74, "mean_born_charge_e": 5.33, "shift_against_O_pm_per_MV_per_cm": 2.13}, "Zr": {"coordination": 6.7, "bond_A": 2.153, "bader_charge_e": 2.7, "mean_born_charge_e": 5.4, "shift_against_O_pm_per_MV_per_cm": 2.02}, "W": {"coordination": 4.5, "bond_A": 1.85, "bader_charge_e": 3.09, "mean_born_charge_e": 6.29, "shift_against_O_pm_per_MV_per_cm": 1.36}, "O": {"coordination": 3.3, "bond_A": 2.136, "bader_charge_e": -1.35, "mean_born_charge_e": -2.65}}, "largest_shear_stress_that_the_held_shape_leaves_GPa": 0.3, "anions'_mean_tetragonal_shift_along_a_b_c_A": [0.24, 0.09, 0.01], "effective_polar_frequency_per_cm": 208, "ions'_part_of_the_permittivity_33": {"linear": 50.7, "between fields of ±1 MV/cm": 51.1}}}, "monoclinic (P2₁/c)": {"mean_static_permittivity": {"r²SCAN+rVV10": 19.2, "r²SCAN": 19.6, "PBEsol": 20.1, "LDA": 19.0, "HSE06": 18.8}, "static_permittivity's_principal_values": {"r²SCAN+rVV10": [15.4, 20.1, 21.9], "r²SCAN": [15.9, 20.4, 22.4], "PBEsol": [16.2, 20.9, 23.1], "LDA": [15.3, 19.8, 21.9], "HSE06": [15.5, 19.4, 21.5]}, "mean_optical_permittivity": {"r²SCAN+rVV10": 4.77, "r²SCAN": 4.73, "PBEsol": 5.17, "LDA": 5.19, "HSE06": 4.41}, "Hill_bulk_and_shear_moduli_GPa": {"r²SCAN+rVV10": [169, 94]}, "gap_eV": {"r²SCAN+rVV10": 2.85, "r²SCAN": 2.84, "PBEsol": 2.46, "LDA": 2.46, "HSE06": 3.99}, "lattice_constants_A": {"r²SCAN+rVV10": [5.283, 5.122, 5.219], "r²SCAN": [5.326, 5.148, 5.213], "PBEsol": [5.293, 5.126, 5.204], "LDA": [5.234, 5.08, 5.173], "HSE06": [5.329, 5.153, 5.193]}, "what_explains_them_in_r²SCAN+rVV10": {"angles_deg": [90.0, 90.0, 99.1], "volume_per_cation_site_A3": 34.87, "density_g_per_cm3": 7.818, "by_element": {"Y": {"coordination": 6.7, "bond_A": 2.25, "bader_charge_e": 2.24, "mean_born_charge_e": 3.97, "shift_against_O_pm_per_MV_per_cm": 0.47}, "Hf": {"coordination": 6.7, "bond_A": 2.128, "bader_charge_e": 2.72, "mean_born_charge_e": 5.21, "shift_against_O_pm_per_MV_per_cm": 0.56}, "Zr": {"coordination": 6.7, "bond_A": 2.141, "bader_charge_e": 2.68, "mean_born_charge_e": 5.27, "shift_against_O_pm_per_MV_per_cm": 0.55}, "W": {"coordination": 6.2, "bond_A": 1.966, "bader_charge_e": 3.13, "mean_born_charge_e": 6.67, "shift_against_O_pm_per_MV_per_cm": 0.55}, "O": {"coordination": 3.4, "bond_A": 2.132, "bader_charge_e": -1.34, "mean_born_charge_e": -2.6}}, "largest_shear_stress_that_the_held_shape_leaves_GPa": 0.6, "effective_polar_frequency_per_cm": 340, "ions'_part_of_the_permittivity_33": {"linear": 15.2, "between fields of ±1 MV/cm": 15.2}}}}, "changes": {"from": "Hf0.5Zr0.5O2, stress-free", "the polar phase's mean static permittivity": {"r²SCAN+rVV10": 0.8, "r²SCAN": 1.1, "PBEsol": 0.9, "LDA": 0.8, "HSE06": 1.0, "methods_agree_on_the_sign": "yes"}, "the polar phase's e33, in C/m²": {"r²SCAN+rVV10": -0.06, "r²SCAN": -0.1, "PBEsol": -0.04, "LDA": -0.03, "HSE06": -0.08, "methods_agree_on_the_sign": "yes"}, "the polar phase's d33 with its plane clamped, in pm/V": {"r²SCAN+rVV10": -0.35, "r²SCAN": -0.44, "PBEsol": -0.28, "LDA": -0.25, "HSE06": -0.37, "methods_agree_on_the_sign": "yes"}, "the tetragonal phase's mean static permittivity": {"r²SCAN+rVV10": -15.4, "r²SCAN": -25.2, "PBEsol": -17.8, "LDA": -8.1, "HSE06": -16.3, "methods_agree_on_the_sign": "yes"}, "the monoclinic phase's mean static permittivity": {"r²SCAN+rVV10": 0.7, "r²SCAN": 0.8, "PBEsol": 0.7, "LDA": 0.5, "HSE06": 0.7, "methods_agree_on_the_sign": "yes"}}, "r²SCAN+rVV10_structure_of_the_polar_phase": {"cell_A": [[10.524, 0.0, 0.0], [0.0, 10.108, 0.0], [0.0, 0.0, 10.156]], "fractional_positions": {"Y": "0.9876 0.9924 0.0005; 0.4872 0.4962 0.4977", "Hf": "0.9831 0.9905 0.4998; 0.0151 0.7592 0.2523; 0.9856 0.4901 0.4993; 0.0191 0.2559 0.7455; 0.7316 0.7613 0.5021; 0.7361 0.2563 0.4967; 0.5107 0.7608 0.7458; 0.5154 0.7600 0.2487; 0.4825 0.4929 0.0004; 0.5141 0.2580 0.7510; 0.2658 0.9899 0.2496; 0.2332 0.7579 0.9989; 0.2320 0.7590 0.4983; 0.2334 0.2596 0.0020", "Zr": "0.0158 0.7579 0.7477; 0.9864 0.4920 0.0013; 0.0182 0.2574 0.2501; 0.7659 0.9911 0.7509; 0.7659 0.9902 0.2530; 0.7370 0.7605 0.0070; 0.7649 0.4904 0.2501; 0.7306 0.2553 0.0024; 0.4834 0.9902 0.9991; 0.4844 0.9947 0.4999; 0.5137 0.2592 0.2507; 0.2640 0.9902 0.7501; 0.2668 0.4902 0.7497; 0.2658 0.4930 0.2493; 0.2370 0.2592 0.4996", "W": "0.7675 0.4885 0.7506", "O": "0.8637 0.8461 0.8702; 0.8811 0.8548 0.6234; 0.8677 0.8550 0.3777; 0.8766 0.8471 0.1309; 0.9277 0.5785 0.8069; 0.8100 0.5841 0.5831; 0.9305 0.5913 0.3245; 0.8163 0.5877 0.0667; 0.8537 0.3632 0.8668; 0.8850 0.3586 0.6273; 0.8679 0.3555 0.3763; 0.8840 0.3560 0.1218; 0.9273 0.0962 0.8111; 0.8158 0.0892 0.5660; 0.9345 0.0892 0.3212; 0.8098 0.0929 0.0765; 0.6162 0.8814 0.8743; 0.6328 0.9023 0.6251; 0.6168 0.8908 0.3768; 0.6312 0.8962 0.1259; 0.6904 0.6378 0.8110; 0.5700 0.6741 0.5749; 0.6812 0.6571 0.3251; 0.5689 0.6597 0.0687; 0.6194 0.4010 0.8694; 0.6504 0.3944 0.6348; 0.6234 0.3879 0.3718; 0.6308 0.3947 0.1223; 0.6778 0.1568 0.8235; 0.5648 0.1683 0.5689; 0.6815 0.1559 0.3232; 0.5619 0.1617 0.0678; 0.3651 0.8539 0.8741; 0.3827 0.8569 0.6249; 0.3655 0.8547 0.3746; 0.3845 0.8541 0.1236; 0.4364 0.5919 0.8197; 0.3100 0.5969 0.5770; 0.4301 0.5935 0.3057; 0.3158 0.5890 0.0628; 0.3694 0.3553 0.8764; 0.3810 0.3500 0.6289; 0.3642 0.3532 0.3704; 0.3821 0.3557 0.1229; 0.4336 0.0886 0.8167; 0.3152 0.0876 0.5670; 0.4344 0.0873 0.3174; 0.3150 0.0879 0.0683; 0.1217 0.8869 0.8691; 0.1310 0.8927 0.6228; 0.1150 0.8959 0.3748; 0.1391 0.8857 0.1296; 0.1756 0.6512 0.8247; 0.0612 0.6608 0.5664; 0.1804 0.6598 0.3220; 0.0629 0.6606 0.0703; 0.1125 0.3882 0.8750; 0.1329 0.3953 0.6239; 0.1159 0.3950 0.3759; 0.1339 0.4009 0.1239; 0.1825 0.1579 0.8221; 0.0667 0.1595 0.5703; 0.1848 0.1581 0.3200; 0.0719 0.1705 0.0754"}}, "run_times": ["one phase's search with PET-MAD, and its r²SCAN+rVV10 relaxations in our DFT code, 6 runs (96 atoms): 195 to 513 s each on 8 vCPUs (AMD EPYC, Intel Xeon).", "r²SCAN+rVV10 relaxations and responses to fields and strains, for 3 phases, in our DFT code (96 atoms): 11,912 s on 16 vCPUs (Intel Xeon).", "the phases relaxed again in r²SCAN, in our DFT code, with steps from PET-MAD (96 atoms): 400 s on 8 vCPUs (Intel Xeon).", "r²SCAN relaxations and responses to fields and strains, for 3 phases, in our DFT code (96 atoms): 2,217 s on 16 vCPUs (Intel Xeon).", "the phases relaxed again in PBEsol, in our DFT code, with steps from PET-MAD (96 atoms): 381 s on 8 vCPUs (Intel Xeon).", "PBEsol relaxations and responses to fields and strains, for 3 phases, in our DFT code (96 atoms): 2,268 s on 16 vCPUs (Intel Xeon).", "the phases relaxed again in LDA, in our DFT code, with steps from PET-MAD (96 atoms): 403 s on 8 vCPUs (Intel Xeon).", "LDA relaxations and responses to fields and strains, for 3 phases, in our DFT code (96 atoms): 2,091 s on 16 vCPUs (Intel Xeon).", "HSE06 relaxations and responses to fields and strains, for 3 phases, in our DFT code (96 atoms): 484 s on one H100."]}